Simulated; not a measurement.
{"formula": "LiSr2CoN2", "space_group": "P4_2/mnm", "property": "lattice thermal conductivity", "of": {"temperature_K": 300}, "method": {"name": "the phonons' Boltzmann equation with three-phonon, four-phonon and isotope scattering but none by spins, and wave-like tunnelling between branches, on forces from r²SCAN", "program": "The DFT code, phono3py 4.13 and FourPhonon 1.3, with our own scripts for the force constants", "known_error": "In our test of r²SCAN near 300 K on 44 crystals that are bonded in three dimensions, it lay typically 13% above single crystals' measured values and 50% above polycrystals', and one in ten was off by a factor of 2. None of those was a metal or a magnet, or held hydrogen."}, "notes": ["The crystal is taken as perfectly ordered, and any mixing of its elements on one kind of site, as in a solid solution, would usually lower the conductivity, and greatly if their masses differ widely.", "The conductivity is a mean over directions, for the perfect lattice as it is at 0 K, whether or not that survives to this temperature.", "The force constants were fitted to the forces in 76 randomly displaced supercells, with Born charges found by perturbation theory with PBEsol+U, on the crystal as relaxed in that, with a U of 3.32 eV on Co.", "The forces are those of the ferromagnetic state that was calculated, at 0 K. Heat that the spins carry is left out, and so is their scattering of phonons. That scattering would lower the lattice's part, above all where the spins are disordered. In our test at 300 K, MnF₂, MnO and MnTe, and NiO and Fe₂O₃ with a U, came out at 0.7 to 1.4 times their measured conductivities, but Cr₂O₃ at 3.4 times.", "The strongest bonds set the cubic forces' share, which says little of a loosely held atom.", "The carriers' medians are weighted by the heat that each mode carries, and that of the free path needn't be the product of the other two. These medians follow whichever modes still carry the heat, so more scattering can raise them.", "Branches are counted from the lowest at each wavevector.", "The phonons' mesh has 847 wavevectors, and a listed mode's share of the heat is that of all its equivalent wavevectors together. The modes nearest Γ also stand for the longer waves that the mesh misses, so their shares, and those of the lowest frequencies, depend on the mesh.", "Tunnelling between branches is in the conductivity, and is left out of the shares of the heat and of the medians.", "The heat capacity and the diffusivity too are the vibrations' alone.", "Wavevectors q are in the reciprocal axes of the conventional cell.", "The remaining notes are on the crystal's structure and ground state.", "r²SCAN can choose the wrong magnetic order, or give one to a crystal that really has none."], "caution": "The crystal's structure or ground state is in some doubt; see the notes after the results.", "values": {"conductivity_W_per_m_K": 9.0, "conductivity_by_axis_W_per_m_K": {"a": 10, "b": 10, "c": 6.6}, "isotopically_pure_conductivity_W_per_m_K": 9.1, "conductivity_in_100_nm_grains_W_per_m_K": 6.0, "conductivity_by_axis_within_one_100_nm_grain_W_per_m_K": {"a": 6.9, "b": 6.9, "c": 4.3}, "frequency_below_which_heat_is_carried_in_100_nm_grains_cm-1": {"50%": 83, "90%": 150}, "percent_of_heat_by_the_lowest_three_branches_in_100_nm_grains": 59, "lattice_thermal_diffusivity_mm2_per_s": 4.6, "isochoric_heat_capacity_MJ_per_m3_K": 1.98, "heat_carriers": {"median_free_path_nm": 38, "median_speed_km_per_s": 2.4, "median_lifetime_ps": 16, "percent_of_heat_capacity_that_carries_half_the_heat": 2.7}, "frequency_below_which_heat_is_carried_cm-1": {"50%": 70, "90%": 138}, "percent_of_heat_by_frequency_cm-1": {"0 to 20": 5, "20 to 40": 16, "40 to 60": 19, "60 to 80": 20, "80 to 100": 15, "100 to 120": 9, "120 to 140": 8, "140 to 160": 4, "over 160": 5}, "percent_of_heat_by_branch": {"1": 24, "2": 21, "3": 24, "4": 4, "5": 4, "6": 2, "7 to 36": 20}, "modes_that_carry_the_most_heat": [{"branch": 3, "at": "q = (1/11, 0, 0)", "equivalent_wavevectors": 4, "frequency_cm-1": 28, "speed_km_per_s": 4.9, "lifetime_ps": 98, "percent_of_heat": 4.2}, {"branch": 3, "at": "q = (1/11, 0, 1/7)", "equivalent_wavevectors": 8, "frequency_cm-1": 43, "speed_km_per_s": 4.9, "lifetime_ps": 30, "percent_of_heat": 2.4}, {"branch": 3, "at": "q = (1/11, 1/11, 0)", "equivalent_wavevectors": 4, "frequency_cm-1": 44, "speed_km_per_s": 5.2, "lifetime_ps": 43, "percent_of_heat": 1.8}, {"branch": 1, "at": "q = (1/11, 0, 1/7)", "equivalent_wavevectors": 8, "frequency_cm-1": 25, "speed_km_per_s": 2.9, "lifetime_ps": 65, "percent_of_heat": 1.8}, {"branch": 3, "at": "q = (2/11, 1/11, 1/7)", "equivalent_wavevectors": 16, "frequency_cm-1": 70, "speed_km_per_s": 4.2, "lifetime_ps": 20, "percent_of_heat": 1.7}, {"branch": 3, "at": "q = (1/11, 1/11, 1/7)", "equivalent_wavevectors": 8, "frequency_cm-1": 52, "speed_km_per_s": 4.7, "lifetime_ps": 24, "percent_of_heat": 1.6}, {"branch": 2, "at": "q = (1/11, 0, 0)", "equivalent_wavevectors": 4, "frequency_cm-1": 20, "speed_km_per_s": 3.4, "lifetime_ps": 66, "percent_of_heat": 1.3}, {"branch": 3, "at": "q = (2/11, 1/11, 0)", "equivalent_wavevectors": 8, "frequency_cm-1": 65, "speed_km_per_s": 4.7, "lifetime_ps": 23, "percent_of_heat": 1.3}], "heat_capacity_weighted_anharmonic_linewidth_percent_of_frequency": 1.6, "cubic_forces_at_classical_thermal_displacements_percent_of_harmonic": 21, "four_phonon_percent_of_heat_carrying_phonons_scattering": 6, "tunnelling_percent_of_conductivity": 2}, "structure": {"cell": {"a": 5.381, "c": 7.329}, "sites": [["Li", "2a", 0, 0, 0], ["Sr", "4d", 0, 0.5, 0.25], ["Co", "2b", 0, 0, 0.5], ["N", "4f", 0.2644, 0.2644, 0]], "relaxed_in": "r²SCAN", "starting_structure": "a calculated one from the Materials Project"}, "ground_state": {"method": "r²SCAN", "program": "dft", "energy_above_hull_meV_per_atom": 0, "magnetic_order": "ferromagnetic"}, "notes_on_the_results": {"notes": ["The conductivity would be 7% higher without four-phonon scattering, and 1% lower in the relaxation-time approximation.", "Our own correction for the longest sound waves, which phono3py's mesh samples poorly, gives 8% of the conductivity.", "The grains' walls are taken to scatter every phonon. The conductivity in grains includes 0.20 W/(m K) of tunnelling, which was calculated again with the walls' scattering added to the modes' widths. The values by axis within one grain include tunnelling.", "By the fitted force constants, the lowest optical mode at Γ is 113 cm⁻¹, moving the atoms mostly perpendicular to c, with 99% of its kinetic energy on Sr; and the lowest mode of the waves that double the cell, at Z, is 50 cm⁻¹, moving the atoms mostly perpendicular to c, with 75% of its kinetic energy on Sr and 15% on Co. A mode can be low because its atoms are heavy, so these shares needn't show which atom is held most loosely.", "A separate calculation of its harmonic spectrum, by frozen waves, found no imaginary mode at its own wavevectors.", "The remaining notes are on the crystal's structure and ground state.", "Without a U, the gap in r²SCAN of a compound with moments on an open d shell can be several times too narrow."]}, "run_times": {"this_property": ["Drawing of randomly displaced supercells: 1 s on 4 vCPUs (AMD EPYC).", "r²SCAN single point, 80 runs (spin-polarised): from 44 s (48 atoms, 18 k-points) to 3.5 min (60 atoms, 48 k-points) on 16 vCPUs (AMD EPYC), summing to 2.1 h.", "PBEsol+U single point, 6 runs (12 atoms, spin-polarised): from 7 s (36 k-points, light settings) to 19 s (256 k-points) on 4 vCPUs (AMD EPYC), summing to 66 s.", "PBEsol+U search for the lowest filling of the orbitals, 2 runs (12 atoms, 18 k-points, spin-polarised, light settings): 4 to 14 s each on 4 vCPUs (AMD EPYC).", "PBEsol+U relaxation (12 atoms, 96 k-points, spin-polarised, 5 steps): 18 s on 4 vCPUs (AMD EPYC).", "PBEsol+U single point with band energies (12 atoms, 245 k-points, bands at 79 k-points, spin-polarised): 15 s on 16 vCPUs (AMD EPYC).", "PBEsol+U single point with band energies (12 atoms, 245 k-points, bands at 3 k-points, spin-polarised): 14 s on 4 vCPUs (AMD EPYC).", "PBEsol+U DFPT permittivity and Born charges with their ground state (12 atoms, 245 k-points, 384-point k-mesh for the density and further k-points of its own for the field's response, spin-polarised): 59 s on 16 vCPUs (AMD EPYC).", "phono3py and FourPhonon, phonon Boltzmann transport with three-phonon scattering and randomly sampled four-phonon processes, after a fit of force constants to given forces (12 atoms, 847 three-phonon q-points): 3.4 min on 16 vCPUs (Intel Xeon).", "Together these used 36 vCPU-hours."]}}